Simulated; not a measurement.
{"material": "amorphous Hf₁O₁.₂₂N₀.₅₂ on GaN", "family": "amorphous insulators on GaN and silicon carbide", "design": {"channel": "GaN", "host": "Hf", "guest": null, "share": 0.4, "nitrogen": 0.3}, "what": "one periodic stack of amorphous Hf₁O₁.₂₂N₀.₅₂ and GaN(0001), with two interfaces", "formula": "Ga120Hf40H18N144O53", "method": "Quenched from the melt with the learned potential PET-MAD, and partly relaxed in r²SCAN with the channel's inner planes held. The barriers use this stack's line-up, HSE06 edges for the channel, and dielectric-dependent PBE0 edges for the vibrating glass. The channel is two mirrored halves, whose backs are capped with hydrogen and face each other across a gap.", "check_against_measurements": {"summary": "Barriers for holes were compared with 18 photoemission values from three groups, mostly of simple oxides on GaN. A change of insulator within one group's values was 0.63 eV off, against 1.03 eV for predicting no change, but among the metal oxides alone it was hardly better than predicting no change. Barriers for electrons failed the same check (1.6 eV off, no better than no change), and oxynitrides, the interface's own dipole and the other properties are unchecked.", "properties": {"barrier for holes": {"bar": "missed, with an error in a change of 0.63 eV, where 0.5 was allowed and predicting no change gives 1.03", "least_change_taken_as_resolved": "0.65 eV"}}, "failed": {"barrier for electrons": "an error in a change of 1.63 eV, against a bar of 0.50 and 1.60 for predicting no change"}}, "caveats": ["The hybrid's gaps of these glasses can miss those of real films by about 2 eV either way. Silica's is 9.9 eV against a measured 8.9 (Afanas'ev and Stesmans, 2000), and MgO's barriers on GaN are 2.3 eV for holes and 0.1 for electrons, against a measured 1.2 and 2.8 (Supardan and colleagues, 2019)."], "caution": "Some of these results are doubtful; see the notes after them.", "against_photoemission": "This very pair wasn't compared. In the check's HfO₂ on GaN, the barrier for holes is 0.31 eV above the median of 2 series of measurements (whose values span 1.3 eV). Nitrogen moves the valence edge, and this design may miss by another amount.", "quench_ps": 13.8, "barriers_ev": {"electrons": 0.701, "holes": 0.456}, "r2scan_gap_at_one_k_point_ev": 2.15, "largest_force_left_ev_angstrom": 0.164, "structure_from_learned_potential": {"lattice_angstrom": [[9.567, 5.524, 0.0], [-9.567, 5.524, 0.0], [0.0, 0.0, 44.588]], "sites_fractional": [["Ga", 0.9985, 0.4991, 0.6308], ["Ga", 0.1655, 0.8294, 0.6275], ["Ga", 0.9964, 0.0002, 0.6261], ["Ga", 0.1649, 0.3374, 0.6284], ["Ga", 0.3337, 0.668, 0.6321], ["Ga", 0.3262, 0.1608, 0.6288], ["Ga", 0.494, 0.4968, 0.6286], ["Ga", 0.6589, 0.8317, 0.6261], ["Ga", 0.4972, 0.0005, 0.6269], ["Ga", 0.6643, 0.3334, 0.632], ["Ga", 0.8256, 0.6662, 0.6299], ["Ga", 0.8338, 0.1649, 0.6304], ["N", 0.1649, 0.6622, 0.6153], ["N", 0.329, 0.9978, 0.6136], ["N", 0.1643, 0.1684, 0.6148], ["N", 0.3321, 0.5026, 0.6149], ["N", 0.4919, 0.8321, 0.6134], ["N", 0.4964, 0.329, 0.6159], ["N", 0.6607, 0.6628, 0.614], ["N", 0.8302, 0.9994, 0.6134], ["N", 0.6672, 0.1694, 0.6157], ["N", 0.8304, 0.5007, 0.6168], ["N", 0.9956, 0.8302, 0.6153], ["N", 0.9978, 0.3348, 0.6147], ["Ga", 0.1669, 0.6652, 0.5714], ["Ga", 0.3329, 0.9998, 0.5703], ["Ga", 0.167, 0.1676, 0.5707], ["Ga", 0.3334, 0.5012, 0.5712], ["Ga", 0.4979, 0.8324, 0.5704], ["Ga", 0.5002, 0.3328, 0.5715], ["Ga", 0.6661, 0.6658, 0.5706], ["Ga", 0.8328, 0.0007, 0.5702], ["Ga", 0.6676, 0.1677, 0.5716], ["Ga", 0.8331, 0.4998, 0.572], ["Ga", 0.9991, 0.8322, 0.5709], ["Ga", 0.9996, 0.3337, 0.5712], ["N", 0.0, 0.5, 0.5567], ["N", 0.1667, 0.8333, 0.5567], ["N", 0.0, 0.0, 0.5567], ["N", 0.1667, 0.3333, 0.5567], ["N", 0.3333, 0.6667, 0.5567], ["N", 0.3333, 0.1667, 0.5567], ["N", 0.5, 0.5, 0.5567], ["N", 0.6667, 0.8333, 0.5567], ["N", 0.5, 0.0, 0.5567], ["N", 0.6667, 0.3333, 0.5567], ["N", 0.8333, 0.6667, 0.5567], ["N", 0.8333, 0.1667, 0.5567], ["Ga", 0.0, 0.5, 0.5128], ["Ga", 0.1667, 0.8333, 0.5128], ["Ga", 0.0, 0.0, 0.5128], ["Ga", 0.1667, 0.3333, 0.5128], ["Ga", 0.3333, 0.6667, 0.5128], ["Ga", 0.3333, 0.1667, 0.5128], ["Ga", 0.5, 0.5, 0.5128], ["Ga", 0.6667, 0.8333, 0.5128], ["Ga", 0.5, 0.0, 0.5128], ["Ga", 0.6667, 0.3333, 0.5128], ["Ga", 0.8333, 0.6667, 0.5128], ["Ga", 0.8333, 0.1667, 0.5128], ["N", 0.1667, 0.6667, 0.4984], ["N", 0.3333, 1.0, 0.4984], ["N", 0.1667, 0.1667, 0.4984], ["N", 0.3333, 0.5, 0.4984], ["N", 0.5, 0.8333, 0.4984], ["N", 0.5, 0.3333, 0.4984], ["N", 0.6667, 0.6667, 0.4984], ["N", 0.8333, 1.0, 0.4984], ["N", 0.6667, 0.1667, 0.4984], ["N", 0.8333, 0.5, 0.4984], ["N", 0.0, 0.8333, 0.4984], ["N", 1.0, 0.3333, 0.4984], ["Ga", 0.1667, 0.6667, 0.4545], ["Ga", 0.3333, 1.0, 0.4545], ["Ga", 0.1667, 0.1667, 0.4545], ["Ga", 0.3333, 0.5, 0.4545], ["Ga", 0.5, 0.8333, 0.4545], ["Ga", 0.5, 0.3333, 0.4545], ["Ga", 0.6667, 0.6667, 0.4545], ["Ga", 0.8333, 1.0, 0.4545], ["Ga", 0.6667, 0.1667, 0.4545], ["Ga", 0.8333, 0.5, 0.4545], ["Ga", 0.0, 0.8333, 0.4545], ["Ga", 1.0, 0.3333, 0.4545], ["N", 0.0, 0.5, 0.4402], ["N", 0.1667, 0.8333, 0.4402], ["N", 0.0, 0.0, 0.4402], ["N", 0.1667, 0.3333, 0.4402], ["N", 0.3333, 0.6667, 0.4402], ["N", 0.3333, 0.1667, 0.4402], ["N", 0.5, 0.5, 0.4402], ["N", 0.6667, 0.8333, 0.4402], ["N", 0.5, 0.0, 0.4402], ["N", 0.6667, 0.3333, 0.4402], ["N", 0.8333, 0.6667, 0.4402], ["N", 0.8333, 0.1667, 0.4402], ["Ga", 0.0, 0.5, 0.3963], ["Ga", 0.1667, 0.8333, 0.3963], ["Ga", 0.0, 0.0, 0.3963], ["Ga", 0.1667, 0.3333, 0.3963], ["Ga", 0.3333, 0.6667, 0.3963], ["Ga", 0.3333, 0.1667, 0.3963], ["Ga", 0.5, 0.5, 0.3963], ["Ga", 0.6667, 0.8333, 0.3963], ["Ga", 0.5, 0.0, 0.3963], ["Ga", 0.6667, 0.3333, 0.3963], ["Ga", 0.8333, 0.6667, 0.3963], ["Ga", 0.8333, 0.1667, 0.3963], ["N", 0.1667, 0.6667, 0.3819], ["N", 0.3333, 1.0, 0.3819], ["N", 0.1667, 0.1667, 0.3819], ["N", 0.3333, 0.5, 0.3819], ["N", 0.5, 0.8333, 0.3819], ["N", 0.5, 0.3333, 0.3819], ["N", 0.6667, 0.6667, 0.3819], ["N", 0.8333, 1.0, 0.3819], ["N", 0.6667, 0.1667, 0.3819], ["N", 0.8333, 0.5, 0.3819], ["N", 0.0, 0.8333, 0.3819], ["N", 1.0, 0.3333, 0.3819], ["H", 0.3333, 1.0, 0.359], ["H", 0.1667, 0.1667, 0.359], ["H", 0.3333, 0.5, 0.359], ["H", 0.5, 0.8333, 0.359], ["H", 0.6667, 0.6667, 0.359], ["H", 0.6667, 0.1667, 0.359], ["H", 0.8333, 0.5, 0.359], ["H", 0.0, 0.8333, 0.359], ["H", 1.0, 0.3333, 0.359], ["Ga", 0.9997, 0.4982, 0.0018], ["Ga", 0.1692, 0.8347, 0.0025], ["Ga", 0.0063, 0.0023, 0.998], ["Ga", 0.1684, 0.338, 0.0], ["Ga", 0.3396, 0.6704, 0.9982], ["Ga", 0.3362, 0.1695, 0.0004], ["Ga", 0.4973, 0.5, 0.0002], ["Ga", 0.67, 0.8368, 0.9994], ["Ga", 0.5052, 0.0017, 0.0019], ["Ga", 0.6684, 0.3381, 0.0012], ["Ga", 0.8348, 0.672, 0.9967], ["Ga", 0.8397, 0.1682, 0.0], ["N", 0.171, 0.6676, 0.0141], ["N", 0.3368, 0.0028, 0.0143], ["N", 0.1693, 0.1698, 0.0133], ["N", 0.3342, 0.5026, 0.0147], ["N", 0.5043, 0.8351, 0.015], ["N", 0.501, 0.3351, 0.0146], ["N", 0.6669, 0.667, 0.0127], ["N", 0.8389, 0.0001, 0.0139], ["N", 0.6714, 0.1721, 0.0145], ["N", 0.8332, 0.5052, 0.014], ["N", 0.0013, 0.835, 0.0143], ["N", 0.0028, 0.3349, 0.0155], ["Ga", 0.168, 0.6666, 0.0581], ["Ga", 0.334, 0.0006, 0.0585], ["Ga", 0.1663, 0.1668, 0.0577], ["Ga", 0.3333, 0.5005, 0.0581], ["Ga", 0.5005, 0.8328, 0.0584], ["Ga", 0.5002, 0.3337, 0.0585], ["Ga", 0.6672, 0.6669, 0.0574], ["Ga", 0.8343, 0.9998, 0.0577], ["Ga", 0.6679, 0.1677, 0.0583], ["Ga", 0.8333, 0.5014, 0.058], ["Ga", 0.9992, 0.8334, 0.058], ["Ga", 0.0005, 0.3333, 0.0587], ["N", 0.0, 0.5, 0.0726], ["N", 0.1667, 0.8333, 0.0726], ["N", 0.0, 0.0, 0.0726], ["N", 0.1667, 0.3333, 0.0726], ["N", 0.3333, 0.6667, 0.0726], ["N", 0.3333, 0.1667, 0.0726], ["N", 0.5, 0.5, 0.0726], ["N", 0.6667, 0.8333, 0.0726], ["N", 0.5, 0.0, 0.0726], ["N", 0.6667, 0.3333, 0.0726], ["N", 0.8333, 0.6667, 0.0726], ["N", 0.8333, 0.1667, 0.0726], ["Ga", 0.0, 0.5, 0.1165], ["Ga", 0.1667, 0.8333, 0.1165], ["Ga", 0.0, 0.0, 0.1165], ["Ga", 0.1667, 0.3333, 0.1165], ["Ga", 0.3333, 0.6667, 0.1165], ["Ga", 0.3333, 0.1667, 0.1165], ["Ga", 0.5, 0.5, 0.1165], ["Ga", 0.6667, 0.8333, 0.1165], ["Ga", 0.5, 0.0, 0.1165], ["Ga", 0.6667, 0.3333, 0.1165], ["Ga", 0.8333, 0.6667, 0.1165], ["Ga", 0.8333, 0.1667, 0.1165], ["N", 0.1667, 0.6667, 0.1309], ["N", 0.3333, 1.0, 0.1309], ["N", 0.1667, 0.1667, 0.1309], ["N", 0.3333, 0.5, 0.1309], ["N", 0.5, 0.8333, 0.1309], ["N", 0.5, 0.3333, 0.1309], ["N", 0.6667, 0.6667, 0.1309], ["N", 0.8333, 1.0, 0.1309], ["N", 0.6667, 0.1667, 0.1309], ["N", 0.8333, 0.5, 0.1309], ["N", 0.0, 0.8333, 0.1309], ["N", 1.0, 0.3333, 0.1309], ["Ga", 0.1667, 0.6667, 0.1747], ["Ga", 0.3333, 1.0, 0.1747], ["Ga", 0.1667, 0.1667, 0.1747], ["Ga", 0.3333, 0.5, 0.1747], ["Ga", 0.5, 0.8333, 0.1747], ["Ga", 0.5, 0.3333, 0.1747], ["Ga", 0.6667, 0.6667, 0.1747], ["Ga", 0.8333, 1.0, 0.1747], ["Ga", 0.6667, 0.1667, 0.1747], ["Ga", 0.8333, 0.5, 0.1747], ["Ga", 0.0, 0.8333, 0.1747], ["Ga", 1.0, 0.3333, 0.1747], ["N", 0.0, 0.5, 0.1891], ["N", 0.1667, 0.8333, 0.1891], ["N", 0.0, 0.0, 0.1891], ["N", 0.1667, 0.3333, 0.1891], ["N", 0.3333, 0.6667, 0.1891], ["N", 0.3333, 0.1667, 0.1891], ["N", 0.5, 0.5, 0.1891], ["N", 0.6667, 0.8333, 0.1891], ["N", 0.5, 0.0, 0.1891], ["N", 0.6667, 0.3333, 0.1891], ["N", 0.8333, 0.6667, 0.1891], ["N", 0.8333, 0.1667, 0.1891], ["Ga", 0.0, 0.5, 0.233], ["Ga", 0.1667, 0.8333, 0.233], ["Ga", 0.0, 0.0, 0.233], ["Ga", 0.1667, 0.3333, 0.233], ["Ga", 0.3333, 0.6667, 0.233], ["Ga", 0.3333, 0.1667, 0.233], ["Ga", 0.5, 0.5, 0.233], ["Ga", 0.6667, 0.8333, 0.233], ["Ga", 0.5, 0.0, 0.233], ["Ga", 0.6667, 0.3333, 0.233], ["Ga", 0.8333, 0.6667, 0.233], ["Ga", 0.8333, 0.1667, 0.233], ["N", 0.1667, 0.6667, 0.2473], ["N", 0.3333, 1.0, 0.2473], ["N", 0.1667, 0.1667, 0.2473], ["N", 0.3333, 0.5, 0.2473], ["N", 0.5, 0.8333, 0.2473], ["N", 0.5, 0.3333, 0.2473], ["N", 0.6667, 0.6667, 0.2473], ["N", 0.8333, 1.0, 0.2473], ["N", 0.6667, 0.1667, 0.2473], ["N", 0.8333, 0.5, 0.2473], ["N", 0.0, 0.8333, 0.2473], ["N", 1.0, 0.3333, 0.2473], ["H", 0.3333, 1.0, 0.2702], ["H", 0.1667, 0.1667, 0.2702], ["H", 0.3333, 0.5, 0.2702], ["H", 0.5, 0.8333, 0.2702], ["H", 0.6667, 0.6667, 0.2702], ["H", 0.6667, 0.1667, 0.2702], ["H", 0.8333, 0.5, 0.2702], ["H", 0.0, 0.8333, 0.2702], ["H", 1.0, 0.3333, 0.2702], ["Hf", 0.3243, 0.4943, 0.7014], ["Hf", 0.0188, 0.4179, 0.757], ["Hf", 0.1995, 0.6844, 0.8098], ["O", 0.6863, 0.899, 0.7239], ["Hf", 0.8475, 0.8631, 0.9303], ["O", 0.3541, 0.8213, 0.7254], ["Hf", 0.9504, 0.2988, 0.8246], ["Hf", 0.8183, 0.4109, 0.8751], ["Hf", 0.6774, 0.7364, 0.7531], ["O", 0.0956, 0.0342, 0.7882], ["O", 0.0272, 0.998, 0.9558], ["O", 0.6978, 0.5332, 0.7441], ["O", 0.0442, 0.0382, 0.7229], ["O", 0.667, 0.8557, 0.9005], ["O", 0.39, 0.7013, 0.7938], ["O", 0.0289, 0.9052, 0.8386], ["Hf", 0.8356, 0.3205, 0.6955], ["O", 0.824, 0.5774, 0.8466], ["O", 0.4061, 0.684, 0.896], ["O", 0.5301, 0.0046, 0.9606], ["O", 0.4607, 0.4704, 0.9024], ["O", 0.9952, 0.9962, 0.6694], ["O", 0.3035, 0.1175, 0.6699], ["N", 0.6471, 0.8398, 0.6672], ["Hf", 0.2144, 0.1514, 0.7525], ["N", 0.7605, 0.2466, 0.8469], ["Hf", 0.4275, 0.2936, 0.8639], ["N", 0.4855, 0.4842, 0.841], ["Hf", 0.8952, 0.9387, 0.8108], ["O", 0.8374, 0.7731, 0.7277], ["N", 0.8333, 0.2578, 0.7869], ["O", 0.8976, 0.4757, 0.7314], ["O", 0.902, 0.0732, 0.904], ["Hf", 0.1662, 0.6612, 0.7001], ["Hf", 0.9161, 0.6514, 0.7515], ["O", 0.1347, 0.4298, 0.7973], ["Hf", 0.492, 0.3335, 0.9321], ["N", 0.4397, 0.1314, 0.841], ["Hf", 0.516, 0.8696, 0.6945], ["N", 0.6984, 0.7733, 0.8359], ["O", 0.1654, 0.8351, 0.9597], ["Hf", 0.0645, 0.1009, 0.8746], ["N", 0.5609, 0.0167, 0.7851], ["Hf", 0.1442, 0.9532, 0.696], ["N", 0.3372, 0.6726, 0.6756], ["N", 0.3748, 0.6802, 0.9565], ["O", 0.4881, 0.3245, 0.7227], ["Hf", 0.4822, 0.1621, 0.6965], ["O", 0.6838, 0.8508, 0.9568], ["O", 0.0289, 0.6006, 0.7814], ["Hf", 0.1986, 0.6361, 0.8783], ["Hf", 0.7427, 0.0751, 0.8771], ["Hf", 0.3508, 0.5019, 0.8085], ["N", 0.747, 0.9233, 0.7806], ["Hf", 0.6935, 0.1872, 0.9391], ["O", 0.2785, 0.8595, 0.9063], ["Hf", 0.5163, 0.3781, 0.7668], ["O", 0.2236, 0.2979, 0.723], ["O", 0.7884, 0.6737, 0.6724], ["N", 0.8505, 0.1791, 0.9586], ["O", 0.1691, 0.3588, 0.9583], ["N", 0.5945, 0.1049, 0.7252], ["Hf", 0.4009, 0.9791, 0.7546], ["N", 0.6628, 0.3417, 0.6766], ["Hf", 0.7391, 0.0897, 0.7552], ["Hf", 0.8063, 0.8611, 0.69], ["O", 0.6184, 0.3597, 0.8901], ["O", 0.3582, 0.1604, 0.9018], ["Hf", 0.58, 0.6699, 0.8775], ["O", 0.6433, 0.3276, 0.9571], ["Hf", 0.519, 0.8506, 0.9326], ["O", 0.7746, 0.7075, 0.8934], ["O", 0.2523, 0.8723, 0.7881], ["N", 0.8679, 0.1834, 0.6717], ["Hf", 0.0049, 0.2749, 0.9267], ["O", 0.3418, 0.1662, 0.9578], ["N", 0.2168, 0.8106, 0.8464], ["O", 0.4768, 0.4773, 0.6707], ["O", 0.9958, 0.498, 0.6738], ["O", 0.9846, 0.4995, 0.9608], ["N", 0.843, 0.285, 0.9043], ["O", 0.4621, 0.4622, 0.9587], ["O", 0.2831, 0.5921, 0.8422], ["Hf", 0.2367, 0.0073, 0.8192], ["N", 0.5649, 0.9551, 0.8477], ["Hf", 0.6214, 0.1899, 0.8125], ["O", 0.0722, 0.7666, 0.723], ["Hf", 0.2104, 0.996, 0.9307], ["O", 0.6394, 0.3828, 0.8004], ["N", 0.5792, 0.0446, 0.9046], ["Hf", 0.3231, 0.511, 0.9317], ["O", 0.1453, 0.4921, 0.9107], ["O", 0.1767, 0.3493, 0.6702], ["N", 0.8538, 0.6975, 0.9537], ["O", 0.1609, 0.2649, 0.8997], ["O", 0.8337, 0.7256, 0.7865], ["Hf", 0.5749, 0.8622, 0.8106], ["Hf", 0.4208, 0.9795, 0.8728], ["O", 0.1589, 0.8146, 0.669], ["Hf", 0.6864, 0.5901, 0.8195], ["N", 0.0447, 0.9262, 0.9007], ["Hf", 0.9545, 0.7571, 0.8712], ["O", 0.3923, 0.155, 0.7787], ["O", 0.0203, 0.4832, 0.8506], ["N", 0.2985, 0.0513, 0.7262], ["N", 0.1838, 0.5234, 0.7276], ["O", 0.2318, 0.1758, 0.8451], ["N", 0.9299, 0.1085, 0.8399], ["N", 0.9226, 0.2386, 0.7297], ["O", 0.3225, 0.3434, 0.779], ["Hf", 0.034, 0.1951, 0.6978], ["O", 0.4897, 0.0062, 0.6691], ["Hf", 0.6322, 0.5027, 0.6975], ["Hf", 0.0061, 0.6608, 0.9408], ["O", 0.5468, 0.5768, 0.7839], ["O", 0.5237, 0.6089, 0.7215], ["O", 0.992, 0.6199, 0.8953]]}, "structure_after_r2scan": {"lattice_angstrom": [[9.567, 5.524, 0.0], [-9.567, 5.524, 0.0], [0.0, 0.0, 44.588]], "sites_fractional": [["Ga", 0.9987, 0.4967, 0.6305], ["Ga", 0.1651, 0.8264, 0.6278], ["Ga", 0.9957, 0.9971, 0.6264], ["Ga", 0.1649, 0.3345, 0.6285], ["Ga", 0.3337, 0.6646, 0.6326], ["Ga", 0.3253, 0.1571, 0.6292], ["Ga", 0.4944, 0.4938, 0.629], ["Ga", 0.6588, 0.829, 0.6268], ["Ga", 0.4965, 0.9969, 0.6268], ["Ga", 0.6635, 0.3293, 0.6322], ["Ga", 0.8252, 0.6627, 0.6301], ["Ga", 0.8346, 0.1628, 0.6301], ["N", 0.1654, 0.6599, 0.6154], ["N", 0.3284, 0.9948, 0.6136], ["N", 0.1637, 0.1652, 0.6149], ["N", 0.3325, 0.4997, 0.6151], ["N", 0.492, 0.8291, 0.6137], ["N", 0.4956, 0.3256, 0.6161], ["N", 0.6607, 0.66, 0.6142], ["N", 0.83, 0.9962, 0.6135], ["N", 0.6668, 0.1661, 0.6156], ["N", 0.8301, 0.4976, 0.6168], ["N", 0.9954, 0.8275, 0.6154], ["N", 0.9989, 0.3332, 0.6144], ["Ga", 0.1671, 0.665, 0.5716], ["Ga", 0.3328, 0.9995, 0.5704], ["Ga", 0.1669, 0.1673, 0.5709], ["Ga", 0.3335, 0.5011, 0.5714], ["Ga", 0.4979, 0.8321, 0.5706], ["Ga", 0.5, 0.3323, 0.5717], ["Ga", 0.666, 0.6656, 0.5708], ["Ga", 0.8327, 0.0003, 0.5704], ["Ga", 0.6674, 0.1675, 0.5716], ["Ga", 0.833, 0.4995, 0.5721], ["Ga", 0.999, 0.8319, 0.5711], ["Ga", 0.9998, 0.3337, 0.5712], ["N", 0.0, 0.5, 0.5567], ["N", 0.1667, 0.8333, 0.5567], ["N", 0.0, 0.0, 0.5567], ["N", 0.1667, 0.3333, 0.5567], ["N", 0.3333, 0.6667, 0.5567], ["N", 0.3333, 0.1667, 0.5567], ["N", 0.5, 0.5, 0.5567], ["N", 0.6667, 0.8333, 0.5567], ["N", 0.5, 0.0, 0.5567], ["N", 0.6667, 0.3333, 0.5567], ["N", 0.8333, 0.6667, 0.5567], ["N", 0.8333, 0.1667, 0.5567], ["Ga", 0.0, 0.5, 0.5128], ["Ga", 0.1667, 0.8333, 0.5128], ["Ga", 0.0, 0.0, 0.5128], ["Ga", 0.1667, 0.3333, 0.5128], ["Ga", 0.3333, 0.6667, 0.5128], ["Ga", 0.3333, 0.1667, 0.5128], ["Ga", 0.5, 0.5, 0.5128], ["Ga", 0.6667, 0.8333, 0.5128], ["Ga", 0.5, 0.0, 0.5128], ["Ga", 0.6667, 0.3333, 0.5128], ["Ga", 0.8333, 0.6667, 0.5128], ["Ga", 0.8333, 0.1667, 0.5128], ["N", 0.1667, 0.6667, 0.4984], ["N", 0.3333, 1.0, 0.4984], ["N", 0.1667, 0.1667, 0.4984], ["N", 0.3333, 0.5, 0.4984], ["N", 0.5, 0.8333, 0.4984], ["N", 0.5, 0.3333, 0.4984], ["N", 0.6667, 0.6667, 0.4984], ["N", 0.8333, 1.0, 0.4984], ["N", 0.6667, 0.1667, 0.4984], ["N", 0.8333, 0.5, 0.4984], ["N", 0.0, 0.8333, 0.4984], ["N", 1.0, 0.3333, 0.4984], ["Ga", 0.1667, 0.6667, 0.4545], ["Ga", 0.3333, 1.0, 0.4545], ["Ga", 0.1667, 0.1667, 0.4545], ["Ga", 0.3333, 0.5, 0.4545], ["Ga", 0.5, 0.8333, 0.4545], ["Ga", 0.5, 0.3333, 0.4545], ["Ga", 0.6667, 0.6667, 0.4545], ["Ga", 0.8333, 1.0, 0.4545], ["Ga", 0.6667, 0.1667, 0.4545], ["Ga", 0.8333, 0.5, 0.4545], ["Ga", 0.0, 0.8333, 0.4545], ["Ga", 1.0, 0.3333, 0.4545], ["N", 0.0, 0.5, 0.4402], ["N", 0.1667, 0.8333, 0.4402], ["N", 0.0, 0.0, 0.4402], ["N", 0.1667, 0.3333, 0.4402], ["N", 0.3333, 0.6667, 0.4402], ["N", 0.3333, 0.1667, 0.4402], ["N", 0.5, 0.5, 0.4402], ["N", 0.6667, 0.8333, 0.4402], ["N", 0.5, 0.0, 0.4402], ["N", 0.6667, 0.3333, 0.4402], ["N", 0.8333, 0.6667, 0.4402], ["N", 0.8333, 0.1667, 0.4402], ["Ga", 0.0, 0.5, 0.3963], ["Ga", 0.1667, 0.8333, 0.3963], ["Ga", 0.0, 0.0, 0.3963], ["Ga", 0.1667, 0.3333, 0.3963], ["Ga", 0.3333, 0.6667, 0.3963], ["Ga", 0.3333, 0.1667, 0.3963], ["Ga", 0.5, 0.5, 0.3963], ["Ga", 0.6667, 0.8333, 0.3963], ["Ga", 0.5, 0.0, 0.3963], ["Ga", 0.6667, 0.3333, 0.3963], ["Ga", 0.8333, 0.6667, 0.3963], ["Ga", 0.8333, 0.1667, 0.3963], ["N", 0.1667, 0.6667, 0.3819], ["N", 0.3333, 1.0, 0.3819], ["N", 0.1667, 0.1667, 0.3819], ["N", 0.3333, 0.5, 0.3819], ["N", 0.5, 0.8333, 0.3819], ["N", 0.5, 0.3333, 0.3819], ["N", 0.6667, 0.6667, 0.3819], ["N", 0.8333, 1.0, 0.3819], ["N", 0.6667, 0.1667, 0.3819], ["N", 0.8333, 0.5, 0.3819], ["N", 0.0, 0.8333, 0.3819], ["N", 1.0, 0.3333, 0.3819], ["H", 0.3333, 1.0, 0.359], ["H", 0.1667, 0.1667, 0.359], ["H", 0.3333, 0.5, 0.359], ["H", 0.5, 0.8333, 0.359], ["H", 0.6667, 0.6667, 0.359], ["H", 0.6667, 0.1667, 0.359], ["H", 0.8333, 0.5, 0.359], ["H", 0.0, 0.8333, 0.359], ["H", 1.0, 0.3333, 0.359], ["Ga", 0.0035, 0.5044, 0.0007], ["Ga", 0.1728, 0.8403, 0.0008], ["Ga", 0.0023, 0.0024, 0.9987], ["Ga", 0.168, 0.3356, 0.0013], ["Ga", 0.3384, 0.6697, 0.9984], ["Ga", 0.3384, 0.1713, 0.0016], ["Ga", 0.5018, 0.5004, 0.0005], ["Ga", 0.6683, 0.8348, 0.9983], ["Ga", 0.5081, 0.0019, 0.0005], ["Ga", 0.6698, 0.3352, 0.0028], ["Ga", 0.8365, 0.6719, 0.9972], ["Ga", 0.8393, 0.1694, 0.0001], ["N", 0.1733, 0.6732, 0.0141], ["N", 0.3407, 0.0047, 0.014], ["N", 0.1685, 0.1676, 0.0142], ["N", 0.336, 0.5014, 0.0146], ["N", 0.5047, 0.8347, 0.0146], ["N", 0.5029, 0.336, 0.0155], ["N", 0.6687, 0.6684, 0.0131], ["N", 0.8359, 0.9993, 0.0137], ["N", 0.6718, 0.1692, 0.0153], ["N", 0.8354, 0.5053, 0.0142], ["N", 0.0043, 0.838, 0.014], ["N", 0.004, 0.3385, 0.0151], ["Ga", 0.1683, 0.6678, 0.0579], ["Ga", 0.3345, 0.0003, 0.0582], ["Ga", 0.1661, 0.1663, 0.0582], ["Ga", 0.3337, 0.5007, 0.0581], ["Ga", 0.5007, 0.833, 0.0579], ["Ga", 0.5003, 0.3341, 0.0589], ["Ga", 0.6674, 0.6674, 0.0574], ["Ga", 0.8334, 0.9994, 0.0576], ["Ga", 0.6674, 0.1666, 0.0586], ["Ga", 0.834, 0.5018, 0.058], ["Ga", 0.0001, 0.8339, 0.0577], ["Ga", 0.0003, 0.3342, 0.0584], ["N", 0.0, 0.5, 0.0726], ["N", 0.1667, 0.8333, 0.0726], ["N", 0.0, 0.0, 0.0726], ["N", 0.1667, 0.3333, 0.0726], ["N", 0.3333, 0.6667, 0.0726], ["N", 0.3333, 0.1667, 0.0726], ["N", 0.5, 0.5, 0.0726], ["N", 0.6667, 0.8333, 0.0726], ["N", 0.5, 0.0, 0.0726], ["N", 0.6667, 0.3333, 0.0726], ["N", 0.8333, 0.6667, 0.0726], ["N", 0.8333, 0.1667, 0.0726], ["Ga", 0.0, 0.5, 0.1165], ["Ga", 0.1667, 0.8333, 0.1165], ["Ga", 0.0, 0.0, 0.1165], ["Ga", 0.1667, 0.3333, 0.1165], ["Ga", 0.3333, 0.6667, 0.1165], ["Ga", 0.3333, 0.1667, 0.1165], ["Ga", 0.5, 0.5, 0.1165], ["Ga", 0.6667, 0.8333, 0.1165], ["Ga", 0.5, 0.0, 0.1165], ["Ga", 0.6667, 0.3333, 0.1165], ["Ga", 0.8333, 0.6667, 0.1165], ["Ga", 0.8333, 0.1667, 0.1165], ["N", 0.1667, 0.6667, 0.1309], ["N", 0.3333, 1.0, 0.1309], ["N", 0.1667, 0.1667, 0.1309], ["N", 0.3333, 0.5, 0.1309], ["N", 0.5, 0.8333, 0.1309], ["N", 0.5, 0.3333, 0.1309], ["N", 0.6667, 0.6667, 0.1309], ["N", 0.8333, 1.0, 0.1309], ["N", 0.6667, 0.1667, 0.1309], ["N", 0.8333, 0.5, 0.1309], ["N", 0.0, 0.8333, 0.1309], ["N", 1.0, 0.3333, 0.1309], ["Ga", 0.1667, 0.6667, 0.1747], ["Ga", 0.3333, 1.0, 0.1747], ["Ga", 0.1667, 0.1667, 0.1747], ["Ga", 0.3333, 0.5, 0.1747], ["Ga", 0.5, 0.8333, 0.1747], ["Ga", 0.5, 0.3333, 0.1747], ["Ga", 0.6667, 0.6667, 0.1747], ["Ga", 0.8333, 1.0, 0.1747], ["Ga", 0.6667, 0.1667, 0.1747], ["Ga", 0.8333, 0.5, 0.1747], ["Ga", 0.0, 0.8333, 0.1747], ["Ga", 1.0, 0.3333, 0.1747], ["N", 0.0, 0.5, 0.1891], ["N", 0.1667, 0.8333, 0.1891], ["N", 0.0, 0.0, 0.1891], ["N", 0.1667, 0.3333, 0.1891], ["N", 0.3333, 0.6667, 0.1891], ["N", 0.3333, 0.1667, 0.1891], ["N", 0.5, 0.5, 0.1891], ["N", 0.6667, 0.8333, 0.1891], ["N", 0.5, 0.0, 0.1891], ["N", 0.6667, 0.3333, 0.1891], ["N", 0.8333, 0.6667, 0.1891], ["N", 0.8333, 0.1667, 0.1891], ["Ga", 0.0, 0.5, 0.233], ["Ga", 0.1667, 0.8333, 0.233], ["Ga", 0.0, 0.0, 0.233], ["Ga", 0.1667, 0.3333, 0.233], ["Ga", 0.3333, 0.6667, 0.233], ["Ga", 0.3333, 0.1667, 0.233], ["Ga", 0.5, 0.5, 0.233], ["Ga", 0.6667, 0.8333, 0.233], ["Ga", 0.5, 0.0, 0.233], ["Ga", 0.6667, 0.3333, 0.233], ["Ga", 0.8333, 0.6667, 0.233], ["Ga", 0.8333, 0.1667, 0.233], ["N", 0.1667, 0.6667, 0.2473], ["N", 0.3333, 1.0, 0.2473], ["N", 0.1667, 0.1667, 0.2473], ["N", 0.3333, 0.5, 0.2473], ["N", 0.5, 0.8333, 0.2473], ["N", 0.5, 0.3333, 0.2473], ["N", 0.6667, 0.6667, 0.2473], ["N", 0.8333, 1.0, 0.2473], ["N", 0.6667, 0.1667, 0.2473], ["N", 0.8333, 0.5, 0.2473], ["N", 0.0, 0.8333, 0.2473], ["N", 1.0, 0.3333, 0.2473], ["H", 0.3333, 1.0, 0.2702], ["H", 0.1667, 0.1667, 0.2702], ["H", 0.3333, 0.5, 0.2702], ["H", 0.5, 0.8333, 0.2702], ["H", 0.6667, 0.6667, 0.2702], ["H", 0.6667, 0.1667, 0.2702], ["H", 0.8333, 0.5, 0.2702], ["H", 0.0, 0.8333, 0.2702], ["H", 1.0, 0.3333, 0.2702], ["Hf", 0.3238, 0.4855, 0.7014], ["Hf", 0.0176, 0.4056, 0.757], ["Hf", 0.1901, 0.6573, 0.8117], ["O", 0.684, 0.8857, 0.7243], ["Hf", 0.8164, 0.8318, 0.9275], ["O", 0.3508, 0.8072, 0.7259], ["Hf", 0.9493, 0.2833, 0.8245], ["Hf", 0.8368, 0.4009, 0.8782], ["Hf", 0.6732, 0.7206, 0.7535], ["O", 0.0893, 0.0214, 0.7875], ["O", 0.0154, 0.0188, 0.9556], ["O", 0.6978, 0.5214, 0.7453], ["O", 0.0402, 0.0281, 0.723], ["O", 0.647, 0.8437, 0.8967], ["O", 0.388, 0.6907, 0.7939], ["O", 0.0263, 0.9013, 0.8392], ["Hf", 0.838, 0.3158, 0.6948], ["O", 0.8312, 0.573, 0.8497], ["O", 0.4074, 0.6354, 0.9], ["O", 0.5384, 0.0018, 0.9596], ["O", 0.4446, 0.4193, 0.9016], ["O", 0.9908, 0.9877, 0.6694], ["O", 0.3003, 0.1086, 0.67], ["N", 0.6453, 0.8321, 0.6678], ["Hf", 0.2119, 0.1421, 0.7523], ["N", 0.7677, 0.2471, 0.8466], ["Hf", 0.3872, 0.2714, 0.8656], ["N", 0.4869, 0.464, 0.8418], ["Hf", 0.8822, 0.9189, 0.8097], ["O", 0.8336, 0.759, 0.728], ["N", 0.8481, 0.242, 0.786], ["O", 0.8999, 0.468, 0.7313], ["O", 0.8927, 0.0344, 0.9029], ["Hf", 0.1664, 0.6531, 0.7006], ["Hf", 0.9165, 0.6405, 0.7519], ["O", 0.1425, 0.4308, 0.7982], ["Hf", 0.5065, 0.3248, 0.9328], ["N", 0.4201, 0.1227, 0.8414], ["Hf", 0.5173, 0.8675, 0.6952], ["N", 0.6863, 0.756, 0.8351], ["O", 0.1733, 0.8667, 0.9577], ["Hf", 0.0387, 0.0495, 0.8721], ["N", 0.5612, 0.0115, 0.7849], ["Hf", 0.1409, 0.9432, 0.6962], ["N", 0.3367, 0.6653, 0.676], ["N", 0.3657, 0.6689, 0.957], ["O", 0.4904, 0.3125, 0.7237], ["Hf", 0.4786, 0.1504, 0.6968], ["O", 0.6733, 0.8359, 0.9556], ["O", 0.0248, 0.5864, 0.7822], ["Hf", 0.212, 0.6036, 0.8815], ["Hf", 0.741, 0.0605, 0.8761], ["Hf", 0.3568, 0.4922, 0.8083], ["N", 0.7352, 0.9059, 0.7806], ["Hf", 0.7008, 0.1898, 0.9365], ["O", 0.3182, 0.8042, 0.9024], ["Hf", 0.5174, 0.3648, 0.7679], ["O", 0.2208, 0.2886, 0.7235], ["O", 0.7872, 0.6652, 0.6726], ["N", 0.8542, 0.1816, 0.9588], ["O", 0.1701, 0.3386, 0.9596], ["N", 0.5844, 0.0811, 0.7244], ["Hf", 0.3954, 0.9632, 0.7548], ["N", 0.661, 0.3325, 0.6768], ["Hf", 0.7358, 0.0757, 0.7553], ["Hf", 0.8042, 0.8517, 0.6906], ["O", 0.6644, 0.3459, 0.9033], ["O", 0.3759, 0.1346, 0.9026], ["Hf", 0.5723, 0.6448, 0.8768], ["O", 0.6459, 0.3134, 0.9612], ["Hf", 0.5026, 0.8386, 0.9298], ["O", 0.7324, 0.6667, 0.8989], ["O", 0.2503, 0.8547, 0.7897], ["N", 0.8687, 0.1775, 0.6712], ["Hf", 0.0058, 0.2318, 0.928], ["O", 0.3438, 0.1765, 0.9592], ["N", 0.1983, 0.7904, 0.8473], ["O", 0.4797, 0.4713, 0.6709], ["O", 0.9951, 0.4922, 0.6732], ["O", 0.0096, 0.538, 0.9606], ["N", 0.8622, 0.2581, 0.9022], ["O", 0.4838, 0.4675, 0.9586], ["O", 0.3073, 0.5916, 0.8438], ["Hf", 0.2339, 0.9975, 0.8161], ["N", 0.5596, 0.9686, 0.8456], ["Hf", 0.6044, 0.1641, 0.8172], ["O", 0.073, 0.7588, 0.7239], ["Hf", 0.1835, 0.0351, 0.9329], ["O", 0.6367, 0.3657, 0.8015], ["N", 0.5824, 0.0402, 0.9041], ["Hf", 0.3307, 0.495, 0.9359], ["O", 0.1528, 0.4364, 0.908], ["O", 0.1784, 0.3411, 0.6701], ["N", 0.8582, 0.705, 0.9554], ["O", 0.1603, 0.1796, 0.9055], ["O", 0.8337, 0.7141, 0.7878], ["Hf", 0.5665, 0.8532, 0.8113], ["Hf", 0.4184, 0.9805, 0.8762], ["O", 0.1563, 0.8064, 0.669], ["Hf", 0.69, 0.5732, 0.821], ["N", 0.0384, 0.8809, 0.901], ["Hf", 0.0105, 0.7423, 0.866], ["O", 0.3784, 0.1345, 0.7797], ["O", 0.0378, 0.4825, 0.8486], ["N", 0.2954, 0.0395, 0.7264], ["N", 0.1815, 0.5123, 0.727], ["O", 0.2079, 0.1747, 0.8451], ["N", 0.9115, 0.0832, 0.8402], ["N", 0.9185, 0.2297, 0.7286], ["O", 0.3225, 0.3308, 0.7797], ["Hf", 0.0334, 0.1872, 0.6977], ["O", 0.4862, 0.9978, 0.6685], ["Hf", 0.6319, 0.4926, 0.698], ["Hf", 0.0169, 0.6895, 0.9387], ["O", 0.548, 0.5608, 0.7848], ["O", 0.5204, 0.5921, 0.7226], ["O", 0.0111, 0.6003, 0.8969]]}, "definitions": "The barrier for holes is the channel's valence edge less the insulator's, and that for electrons is the insulator's conduction edge less the channel's. By our own rule, the glass's valence edge passes over one filled level for every 20 anions, which in oxides usually puts it 0.2 to 0.7 eV under the highest, and with nitrogen can put it further. Its conduction edge passes over up to as many empty levels that are spread over fewer than ten atoms.", "notes_on_the_results": {"known_limit": "Against 12 measured cases on GaN and SiC, ten of this method's conduction edges were within about 0.8 eV, as often high as low. MgO's was about 3 eV too low, and that of an oxide of Al and Ti 1.5 eV too high. So a change in the barrier for electrons between insulators was no better than predicting none. "}, "run_times": ["r²SCAN and HSE06 on the channel's crystal (4 atoms): 11 s on 16 vCPUs (Intel Xeon).", "melt, quench and vibrations of the glass with PET-MAD, 6 runs (104 atoms): 945 to 2,884 s each on 4 vCPUs (AMD EPYC, Intel Xeon).", "r²SCAN relaxation of the glass in the DFT code, 6 runs (104 atoms): 218 to 362 s each on 16 vCPUs (AMD EPYC, Intel Xeon).", "levels of the glass in the DFT code, once with HSE06 and twice with dielectric-dependent PBE0, 6 runs (104 atoms): 527 to 971 s each on 16 vCPUs (AMD EPYC, Intel Xeon).", "melt and quench of the insulator on the channel with PET-MAD, 10 runs (285 atoms): 756 to 2,100 s each on 16 vCPUs (AMD EPYC, Intel Xeon).", "r²SCAN relaxation of the stack in the DFT code, 10 runs (375 atoms): 430 to 848 s each on 16 vCPUs (AMD EPYC, Intel Xeon)."]}